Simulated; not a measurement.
{"formula": "Ca2GaGe", "space_group": "Amm2", "property": "Bader charges", "method": {"name": "r²SCAN, with Bader's analysis of the density", "program": "our DFT code", "known_error": "In our tests on over 100 crystals, our DFT code's and VASP's mean charges of an element differed by 0.01 e in the median, and by about 0.3 e at most, in perchlorates, where our DFT code's match a calculation with all the electrons."}, "notes": ["A Bader charge is not an oxidation state: in a salt it's usually smaller, and in an alloy it also counts how the atoms share the space.", "Our own script averages the atoms' charges, and gives any maximum of the density on a bond between two like atoms of a non-metal or metalloid to those atoms.", "Electrons between the atoms, as in an electride, count as an atom's unless the density has a maximum there."], "structure": {"cell": {"a": 4.132, "b": 4.445, "c": 11.043}, "sites": [["Ca", "2a", 0, 0, 0], ["Ca", "2b", 0.5, 0, 0.2793], ["Ga", "2a", 0, 0, 0.7082], ["Ge", "2b", 0.5, 0, 0.5674]], "relaxed_in": "r²SCAN", "starting_structure": "a calculated one, made by putting other elements into a structure from the Materials Project or the Crystallography Open Database and relaxing it with the learned potential PET-OMat"}, "values": {"mean_charges_e": {"Ca": 1.36, "Ga": -1.11, "Ge": -1.6}, "mean_basin_volumes_Å3": {"Ca": 15.6, "Ga": 33.6, "Ge": 36.6}}, "ground_state": {"method": "r²SCAN", "program": "our DFT code", "energy_above_hull_meV_per_atom": 0, "magnetic_order": "none"}, "run_times": {"this_property": ["Our DFT code, r²SCAN single point with Bader charges (4 atoms, 2,048 k-points): 40 s on 4 vCPUs (AMD EPYC)."]}}